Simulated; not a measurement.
{"formula": "La2YbH8", "space_group": "Immm", "property": "magnetic ground state among collinear orders", "method": {"name": "r²SCAN", "program": "dft", "known_error": "On compounds of Ce, Yb and the actinides in our tests, it told rightly whether a magnet has a net moment or is an antiferromagnet in 29 of 41, and gave moments to 30 of 43 that have no magnetic order. Its competing phases and elements may have used any of our builds. Put on one zero, their energies agreed within 0.13 meV per atom in nine of ten, but about one magnetic run in fifty ended in another state."}, "notes": ["The moments are spins alone, and a site's is that within a sphere whose radius is about 0.4 of its atom's shortest bond.", "The values with spin–orbit coupling rest on a further run, with no atom moved and the spins started along c. All the others leave it out.", "r²SCAN binds trivalent Yb too weakly, by about 0.6 eV for each Yb atom beyond its usual error, and divalent YbCl₂ by 0.4, in our tests against measurement."], "caution": "Some of these results are doubtful; see the notes after them.", "values": {"magnetic_order": "ferromagnetic", "kind_of_order_is_decided_in_this_method": false, "net_moment_μB_per_formula_unit": 0.1, "magnetisation_T": 0.01, "site_moments_μB": {"Yb": 0.13}, "spin_polarisation_at_fermi_level_percent": -76, "with_spin_orbit": {"sizes_of_spin_moments_μB": {"Yb": 0.14}, "net_spin_moment_μB_per_formula_unit": 0.12}, "without_it_on_the_same_k_points": {"sizes_of_spin_moments_μB": {"Yb": 0.16}, "net_spin_moment_μB_per_formula_unit": 0.13}, "list_of_orders": [{"order": "parallel spins", "energy_meV_per_magnetic_atom": 0}, {"order": "spins opposed in all of the Yb–Yb pairs at 5.31 Å", "energy_meV_per_magnetic_atom": 0.6}, {"order": "no moments", "energy_meV_per_magnetic_atom": 3.9}]}, "structure": {"cell": {"a": 3.975, "b": 5.31, "c": 11.826}, "sites": [["La", "4i", 0, 0, 0.3262], ["Yb", "2a", 0, 0, 0], ["H", "4h", 0, 0.2455, 0.5], ["H", "4j", 0.5, 0, 0.1869], ["H", "8l", 0, 0.2598, 0.147]], "relaxed_in": "r²SCAN", "starting_structure": "a guess, made by putting other elements into another crystal's structure, and relaxing or resizing it with learned potentials"}, "ground_state": {"method": "r²SCAN", "program": "dft", "energy_above_hull_meV_per_atom": 0}, "notes_on_the_results": {"notes": ["By their coarse meshes of k-points, the list's energies can be several meV off.", "The polarisation is averaged over about 0.1 eV, and is negative since it favours the minority spin.", "The magnetic order is undecided, since the lowest states are too close to rank with confidence. The values are for one of them. DFT often gives a metal weak moments that the real one lacks, so this one's may not be real.", "This is the lowest state found from six collinear starts. The list's distances and energies, per Yb, are from rougher runs with fewer k-points, on the structure relaxed from parallel spins. With the full k-points, and relaxed only where that promised a gain, the best other state lies 0.5 meV per Yb higher.", "r²SCAN puts ytterbium's filled 4f states too high, which often closes a gap, and then makes its magnetic order and spin polarisation unreliable. In that functional the crystal's electrons nearly fill whole bands, so the real one may well be a semiconductor.", "Spin–orbit coupling takes the ground state's density of states at the Fermi level from 0.35 to 0.63 per eV per atom. So large a change may come from a sharp peak, and is then unreliable.", "Its moment on Yb probably comes from its 4f states lying too high, since divalent Yb has none."]}}